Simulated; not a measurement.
{"formula": "HfTiSnC", "space_group": "P6_3mc", "property": "optical response and colour of a metal", "method": {"name": "r²SCAN", "program": "dft", "known_error": "In our tests on 21 metals, its reflectance near 633 nm missed the measured one by 4 percentage points in the median, but by 19 to 28 in copper, TiN and AuAl₂, and in an earlier test by 38 in VN."}, "notes": ["The spectrum is that of independent particles, without local fields or spin–orbit coupling. The free electrons' damping isn't calculated, but taken as 0.1 eV. The transitions between bands are smeared by 0.1 eV, and their lifetimes, which would smooth peaks and dips, are left out.", "A reflectance is a flat surface's at normal incidence, and the colour is that of its mirror reflection in daylight. They and ε are means over polarisations. The film is free-standing and has that mean ε, and the sunlight is AM1.5G. The sphere is far smaller than the wavelength, and a value for a range is a mean over photon energy.", "The lowest plasmon is taken as the first energy at which ε₁ rises through zero with an ε₂ under 2, or under 5 if that zero is sharp. The strongest peak of energy loss can lie far higher. Over 8 eV ε₁ often grazes zero, so the plasmon can be many eV wide, and another zero could have counted. Its energy hasn't been tested against measurement."], "structure": {"cell": {"a": 3.254, "c": 14.081}, "sites": [["Hf", "2b", "1/3", "2/3", 0], ["Ti", "2b", "1/3", "2/3", 0.3343], ["Sn", "2b", "1/3", "2/3", 0.6726], ["C", "2a", 0, 0, 0.4114]], "relaxed_in": "r²SCAN", "starting_structure": "a calculated one from the Open Quantum Materials Database"}, "values": {"unscreened_plasma_energy_of_free_electrons_eV": 4.86, "least_unscreened_plasma_energy_over_polarisations_eV": 3.41, "polarisation_of_plasmon_and_onset": "across c", "lowest_plasmon_eV": 16.96, "interband_onset_eV": null, "reflectance_percent": {"450 nm": 48, "550 nm": 46, "633 nm": 48, "650 nm": 47}, "permittivity_at_633_nm": {"ε1": 5.4, "ε2": 18}, "interband_ε2": {"0.5 eV": 24, "0.75 eV": 36, "1 eV": 24, "1.25 eV": 16, "1.5 eV": 16, "2 eV": 18, "3 eV": 16, "5 eV": 13}, "colour_CIELAB": {"L*": 74, "a*": 1, "b*": -1, "C*": 2}, "sunlight_absorbed_by_an_opaque_piece_percent": 47, "daylight_through_a_10_nm_film_percent": 26, "width_of_hyperbolic_range_eV": 0.0, "absorption_of_a_small_sphere_in_water_um2_per_um3": {"400 to 700 nm": 13, "700 to 1350 nm": 6.8}, "mean_interband_ε2_from_800_to_2500_nm": 24}, "ground_state": {"method": "r²SCAN", "program": "dft", "energy_above_hull_meV_per_atom": 19, "magnetic_order": "none"}, "notes_on_the_results": {"notes": ["The free electrons' plasma energy is 4.86 eV (5.4 across c and 3.4 along c). The plasmon is given for light polarised across c, where the crystal conducts best. That polarisation's ε₁ first rises through zero at 1.42 eV, but with an ε₂ of 17 that is too damped to count as a plasmon. The lowest zero that is sharp, or has little loss, is the plasmon at 16.96 eV.", "Up to 8 eV, the mean ε₂ of the transitions between bands has local peaks of 36 at 0.8 eV and 15 at 4.6 eV. For light polarised across c, the ε₂ of the transitions between bands is already over 1 at 0.3 eV, the lowest energy that is looked at, so no onset is given. A clear window, in which it stays under 1 just above the plasmon, is looked for only where the plasmon lies under 5 eV.", "At 633 nm, depending on the polarisation, it reflects 50% across c and 43% along c, a contrast of 7 points.", "The absorption of a small sphere of it in water has no strong, clear peak between 0.5 and 5 eV, but rises to 45 μm² per μm³ by 5 eV. The sphere's plasmon needs ε₁ near −3.5 and a small ε₂.", "From 3.77 eV to 4.29 eV, ε₁ is negative for one polarisation and positive for another, and that is the widest of several such stretches. But to count as hyperbolic it has to be larger in size than ε₂ in both, and no such range is 0.05 eV wide. Within that stretch it comes nearest at 3.92 eV, where ε is −2.4 + 13i across c and 5.7 + 9.8i along c."]}, "run_times": {"this_property": ["r²SCAN single point with independent-particle optics (8 atoms, 507 k-points, 118 bands, k·p interpolation between the k-points): 82 s on 4 vCPUs (AMD EPYC)."]}}